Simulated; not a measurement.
{"formula": "ScZrSnC", "space_group": "P6_3mc", "property": "plasma frequency and Fermi velocity", "method": {"name": "r²SCAN", "program": "The DFT code and BoltzTraP2 26.3.1", "known_error": "In our tests on 28 metals, its plasma frequencies missed the measured ones by 13% in the median and were mostly too high, most of all in the magnets Fe and FeSn, at 1.7 and 2.6 times the measured."}, "notes": ["BoltzTraP2 interpolated the bands from 700 irreducible k-points. The sums over the Fermi surface are at 300 K, without spin–orbit coupling. The plasma frequency is Drude's, unscreened. All electrons are taken to have one mean free path λ, which isn't calculated. Correlations that make electrons heavier are left out.", "The remaining notes are on the crystal's structure and ground state.", "r²SCAN puts grey tin, the reference for Sn, about 0.1 eV per atom too far below white tin, the metal (against the real difference in Mehl et al., arXiv:2010.07168). So a metal's formation energy can be about 0.1 eV too high for each Sn atom, as our fit to measured intermetallics also finds, with a wide scatter. That changes its energy above the hull only where elemental Sn is a competing phase."], "structure": {"cell": {"a": 3.375, "c": 14.7}, "sites": [["Sc", "2b", "1/3", "2/3", 0], ["Zr", "2b", "1/3", "2/3", 0.333], ["Sn", "2b", "1/3", "2/3", 0.6677], ["C", "2a", 0, 0, 0.4158]], "relaxed_in": "r²SCAN", "starting_structure": "a calculated one from the Open Quantum Materials Database"}, "values": {"plasma_frequency_eV": 3.64, "rms_fermi_velocity_1e5_m_per_s": 6.17, "resistivity_times_mean_free_path_1e-16_ohm_m2": 23.4, "lowest_plasma_frequency_eV": 0.99, "highest_plasma_frequency_eV": 4.4, "resistivity_times_mean_free_path_along_best_axis_1e-16_ohm_m2": 16.0, "resistivity_times_mean_free_path_along_worst_axis_1e-16_ohm_m2": 291}, "ground_state": {"method": "r²SCAN", "program": "dft", "energy_above_hull_meV_per_atom": 7, "magnetic_order": "none"}, "notes_on_the_results": {"notes": ["The plasma frequency is 4.40 eV in the ab plane and 0.99 along c, with a root mean square of 3.64. On their own k-mesh, these sums have 0.24 states per eV and atom at the Fermi level.", "The resistivity times λ is 16.0 × 10⁻¹⁶ Ω m² in the ab plane and 291 along c, with a harmonic mean of 23.4."]}, "run_times": {"this_property": ["r²SCAN single point with band energies, 2 runs (8 atoms, 432 k-points): 24 s (bands at 72 k-points) and 31 s (bands at 120 k-points) on 4 vCPUs (AMD EPYC).", "r²SCAN single point with band energies, 5 runs (8 atoms, 432 k-points): from 14 s (bands at 320 k-points) to 24 s (bands at 700 k-points) on 16 vCPUs (AMD EPYC), summing to 88 s.", "BoltzTraP2, band interpolation and Boltzmann transport, 4 runs (8 atoms, 6 bands): from 4 s (120 irreducible k-points) to 9 s (700 irreducible k-points) on 4 vCPUs (AMD EPYC), summing to 24 s.", "Together these used 29 vCPU-minutes."]}}